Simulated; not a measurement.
{"material": "amorphous B₂O₃ on monolayer MoSe₂", "family": "amorphous insulators on monolayer channels", "design": {"channel": "MoSe2", "host": "B", "guest": null, "share": 0.2, "nitrogen": 0}, "what": "one periodic stack of amorphous B₂O₃ and monolayer MoSe₂, with two interfaces", "formula": "Mo12B62H8O97Se24", "method": "A stack is periodic, with one perfect trigonal prismatic sheet of 12 formula units between the two faces of a film of the insulator. The film was melted and quenched alone by the learned potential PET-MAD, with every mass set to 25 u, and four hydrogens on each face, which extra anions balance (two H₂O in an oxide). Restraints kept it within 21 Å, the anions apart, and each hydrogen on an anion near its face. That potential, with D3's dispersion, laid the sheet on the film and set the stack's height. Then r²SCAN+rVV10 relaxed its atoms for up to about eight steps at Γ, and r²SCAN at one other k-point lined up the sheet and the film's middle by the potentials at their atoms. The insulator's edges are medians over 6 cells of the glass alone, which PET-MAD quenched and r²SCAN relaxed. They are from PBE0 with 1/ε∞ of exact exchange, in one snapshot of PET-MAD's zero-point and 300 K vibrations. The sheet is cut from the 2H crystal, as r²SCAN+rVV10 relaxes that. Its edges are the free sheet's in HSE06, each moved as spin–orbit coupling moves r²SCAN's. The code is our DFT code, but for the crystal, the spin–orbit shifts and the glass's ε∞, which are VASP's.", "check_against_measurements": {"summary": "This method failed its check, against 20 barriers for holes by photoemission on MoS₂ and WS₂ of one or more layers. A change of insulator was 1.31 eV off (root mean square), where 0.5 was allowed and predicting no change gives 1.28. The values were 1.0 eV off, and the worst, one each of TiO₂ and ZnO, 2.5 eV. Three changes of channel on silica were 0.95 eV off, against 0.57. Six conduction edges by internal photoemission were from 0.4 eV too low to 1.4 eV too high. These figures are from before hydrogen was tethered to the anions in the melt. The channel's gap, which the barrier for electrons subtracts, is unchecked, as are the density, the permittivity and the bonds.", "properties": {}}, "caveats": ["The barriers rest on the dipoles of the film's faces, which the potential and the assumed amount of hydrogen set, and the standard errors leave that out. The potential feels no long-range field, and nothing keeps a film unpolarised. So a stack's barriers are for the film's middle, between faces whose own can differ by 2 eV. An insulator that is grown on a sheet may meet it quite differently, and its screening of the sheet's gap isn't included.", "A stack has a gap if r²SCAN gives it over 0.3 eV at its one k-point. The others are averaged in, and the mean is unsound if they are the majority.", "By our own rule, a cell is partly crystallised if its cations' strongest Bragg peak is over half a perfect crystal's. Glassy ones have 0.15 to 0.4 of it, and some lie between.", "The hybrid's gaps of these glasses can miss those of real films by about 2 eV either way. Silica's is 9.9 eV against a measured 8.9 (Afanas'ev and Stesmans, 2000).", "The quick quench leaves defects in some films, such as molecules of water, or silicon with under four anions."], "this_stack": {"electron_barrier_ev": 3.189, "hole_barrier_ev": 5.395, "r2scan_gap_at_one_k_point_ev": 2.006}, "mean_of_all_stacks": {"electron_barrier_ev": 3.11, "hole_barrier_ev": 5.475, "percent_with_a_gap": 100.0}, "partly_crystallised": false, "strongest_bragg_peak_of_the_cations": 0.126, "closest_pair_across_without_hydrogen": {"atoms": "Se–B", "angstrom": 3.19}, "hydrogens_on_no_anion": 0, "oxygens_with_two_or_more_hydrogens": 1, "quench_ps": 14.4, "structure_from_learned_potential": {"lattice_angstrom": [[11.46, 0.0, 0.0], [-5.73, 9.924, 0.0], [0.0, 0.0, 28.288]], "sites_fractional": [["Mo", 0.1702, 0.6631, 0.0621], ["Se", 0.8374, 0.3312, 0.0039], ["Se", 0.8369, 0.3301, 0.1209], ["Mo", 0.3378, 0.9978, 0.0623], ["Se", 0.0032, 0.6637, 0.0041], ["Se", 0.0044, 0.6631, 0.1212], ["Mo", 0.1701, 0.1637, 0.0629], ["Se", 0.8375, 0.83, 0.0046], ["Se", 0.8367, 0.8305, 0.1213], ["Mo", 0.3369, 0.4969, 0.0621], ["Se", 0.0047, 0.1642, 0.0041], ["Se", 0.0033, 0.1639, 0.1213], ["Mo", 0.5047, 0.831, 0.0618], ["Se", 0.1703, 0.4966, 0.0036], ["Se", 0.1704, 0.4972, 0.1207], ["Mo", 0.5046, 0.3303, 0.0622], ["Se", 0.1696, 0.9969, 0.005], ["Se", 0.171, 0.9967, 0.1211], ["Mo", 0.6705, 0.6631, 0.0625], ["Se", 0.3369, 0.3297, 0.0039], ["Se", 0.3384, 0.331, 0.1204], ["Mo", 0.8382, 0.998, 0.0624], ["Se", 0.5043, 0.6632, 0.0034], ["Se", 0.5036, 0.6642, 0.1204], ["Mo", 0.6706, 0.1643, 0.0622], ["Se", 0.3371, 0.8307, 0.0034], ["Se", 0.3375, 0.8306, 0.1198], ["Mo", 0.8369, 0.4969, 0.0626], ["Se", 0.5039, 0.1641, 0.0035], ["Se", 0.504, 0.1638, 0.1209], ["Mo", 0.0037, 0.8298, 0.063], ["Se", 0.6706, 0.497, 0.0037], ["Se", 0.6704, 0.4966, 0.121], ["Mo", 0.0039, 0.3302, 0.0625], ["Se", 0.6718, 0.9983, 0.0038], ["Se", 0.6713, 0.9977, 0.1201], ["B", 0.8446, 0.8416, 0.4946], ["B", 0.7332, 0.6831, 0.6062], ["O", 0.3467, 0.9509, 0.2274], ["B", 0.2627, 0.0711, 0.3335], ["O", 0.5236, 0.9618, 0.3248], ["O", 0.4531, 0.0354, 0.5619], ["O", 0.3669, 0.5518, 0.2338], ["B", 0.4338, 0.9025, 0.231], ["O", 0.4659, 0.1495, 0.8672], ["O", 0.872, 0.9958, 0.7834], ["O", 0.1227, 0.4811, 0.5414], ["B", 0.1128, 0.2256, 0.6603], ["O", 0.6459, 0.1027, 0.5177], ["O", 0.3301, 0.2614, 0.5614], ["O", 0.5167, 0.2531, 0.5938], ["O", 0.9304, 0.1568, 0.5518], ["B", 0.5699, 0.4882, 0.427], ["B", 0.4548, 0.3705, 0.3477], ["B", 0.0587, 0.5652, 0.7554], ["O", 0.7871, 0.3198, 0.7931], ["B", 0.0873, 0.5091, 0.4988], ["O", 0.2419, 0.3771, 0.5159], ["B", 0.3816, 0.6955, 0.3906], ["B", 0.3068, 0.0045, 0.7729], ["O", 0.2051, 0.0037, 0.4796], ["O", 0.4255, 0.131, 0.449], ["O", 0.1872, 0.6649, 0.7648], ["O", 0.9699, 0.8611, 0.4837], ["O", 0.4933, 0.4994, 0.8976], ["B", 0.2696, 0.7789, 0.7386], ["O", 0.711, 0.6288, 0.2395], ["B", 0.7103, 0.0988, 0.6171], ["B", 0.964, 0.3118, 0.3761], ["B", 0.2297, 0.4599, 0.5475], ["B", 0.2406, 0.447, 0.2443], ["O", 0.5796, 0.1743, 0.2951], ["B", 0.9979, 0.1201, 0.8623], ["O", 0.5682, 0.9827, 0.2251], ["B", 0.3221, 0.615, 0.6141], ["O", 0.9014, 0.5034, 0.845], ["B", 0.7538, 0.069, 0.3986], ["O", 0.4437, 0.8902, 0.501], ["O", 0.3766, 0.3423, 0.7434], ["O", 0.883, 0.0547, 0.8888], ["B", 0.5824, 0.2955, 0.2883], ["O", 0.0702, 0.6901, 0.8853], ["B", 0.6068, 0.6921, 0.7316], ["O", 0.5511, 0.7642, 0.4863], ["O", 0.0195, 0.4358, 0.7673], ["O", 0.1791, 0.5552, 0.4626], ["O", 0.4753, 0.3067, 0.8094], ["B", 0.5138, 0.0048, 0.5263], ["O", 0.1536, 0.4634, 0.2727], ["O", 0.3542, 0.1282, 0.7528], ["O", 0.3276, 0.3541, 0.3489], ["B", 0.5624, 0.8876, 0.3519], ["B", 0.9406, 0.6195, 0.8699], ["B", 0.2106, 0.2546, 0.3298], ["B", 0.9903, 0.6235, 0.6854], ["O", 0.5432, 0.4091, 0.532], ["B", 0.9101, 0.0048, 0.6713], ["O", 0.8232, 0.2764, 0.474], ["B", 0.3322, 0.0548, 0.8613], ["B", 0.1359, 0.6666, 0.6194], ["O", 0.619, 0.1391, 0.6232], ["O", 0.6559, 0.5594, 0.6255], ["O", 0.284, 0.983, 0.8205], ["B", 0.7421, 0.9015, 0.6107], ["B", 0.8415, 0.391, 0.4958], ["O", 0.7045, 0.7743, 0.7642], ["O", 0.9228, 0.6745, 0.6614], ["B", 0.4007, 0.2569, 0.769], ["O", 0.2342, 0.0714, 0.2303], ["B", 0.9484, 0.1972, 0.5981], ["O", 0.4961, 0.7074, 0.7297], ["B", 0.4651, 0.3078, 0.5638], ["O", 0.7389, 0.396, 0.5183], ["O", 0.534, 0.582, 0.4399], ["B", 0.1176, 0.0079, 0.8907], ["B", 0.9466, 0.0598, 0.5304], ["O", 0.5452, 0.4351, 0.3823], ["O", 0.2055, 0.3221, 0.2275], ["B", 0.0825, 0.9797, 0.4947], ["O", 0.1888, 0.1282, 0.319], ["B", 0.4208, 0.111, 0.4016], ["B", 0.5417, 0.0874, 0.3322], ["O", 0.274, 0.8989, 0.7438], ["B", 0.642, 0.4204, 0.5021], ["O", 0.3035, 0.0864, 0.3793], ["B", 0.1671, 0.5013, 0.4189], ["O", 0.4613, 0.4067, 0.6655], ["O", 0.2444, 0.0263, 0.8977], ["O", 0.112, 0.1159, 0.8725], ["B", 0.4115, 0.7035, 0.695], ["O", 0.8801, 0.2003, 0.7578], ["O", 0.0853, 0.604, 0.6625], ["B", 0.9488, 0.7015, 0.6136], ["O", 0.3778, 0.7644, 0.2346], ["O", 0.5751, 0.7467, 0.2452], ["B", 0.6051, 0.6912, 0.469], ["B", 0.7971, 0.9001, 0.7503], ["O", 0.8559, 0.184, 0.3799], ["B", 0.5781, 0.5258, 0.6653], ["O", 0.7709, 0.8127, 0.8858], ["B", 0.4677, 0.8103, 0.4715], ["O", 0.878, 0.9743, 0.6244], ["B", 0.7839, 0.3954, 0.8303], ["O", 0.6679, 0.3759, 0.255], ["O", 0.7353, 0.726, 0.4798], ["O", 0.403, 0.7768, 0.4291], ["B", 0.6427, 0.6831, 0.2424], ["O", 0.2322, 0.3162, 0.679], ["O", 0.2667, 0.5714, 0.3858], ["O", 0.8592, 0.7211, 0.5881], ["O", 0.345, 0.7723, 0.7029], ["O", 0.667, 0.3535, 0.8542], ["O", 0.32, 0.5222, 0.5832], ["O", 0.0013, 0.1965, 0.8245], ["O", 0.0061, 0.889, 0.9008], ["B", 0.7677, 0.9308, 0.8871], ["O", 0.8439, 0.1936, 0.6229], ["O", 0.681, 0.7675, 0.6027], ["B", 0.2913, 0.2923, 0.5189], ["O", 0.29, 0.9968, 0.3025], ["B", 0.9186, 0.1316, 0.7868], ["O", 0.0712, 0.0779, 0.5195], ["O", 0.0736, 0.2552, 0.6185], ["O", 0.8333, 0.9415, 0.5177], ["O", 0.1057, 0.2732, 0.3207], ["O", 0.9692, 0.5938, 0.7322], ["O", 0.852, 0.6654, 0.8773], ["O", 0.0325, 0.1073, 0.6847], ["O", 0.3148, 0.2447, 0.4773], ["O", 0.6445, 0.9206, 0.8878], ["O", 0.5295, 0.1243, 0.3776], ["B", 0.2884, 0.0063, 0.2536], ["B", 0.0828, 0.3762, 0.3084], ["B", 0.8969, 0.323, 0.7724], ["B", 0.8788, 0.7927, 0.8879], ["B", 0.4354, 0.6879, 0.2387], ["O", 0.6408, 0.45, 0.4554], ["B", 0.7249, 0.1454, 0.4786], ["B", 0.3553, 0.3517, 0.6962], ["O", 0.6276, 0.6081, 0.7043], ["O", 0.2541, 0.6822, 0.604], ["O", 0.6684, 0.9648, 0.6082], ["O", 0.707, 0.0549, 0.4439], ["B", 0.3135, 0.1268, 0.4698], ["O", 0.9843, 0.3809, 0.3335], ["O", 0.4733, 0.7497, 0.3541], ["O", 0.0571, 0.3745, 0.411], ["O", 0.4872, 0.3178, 0.3098], ["B", 0.5285, 0.1416, 0.5925], ["O", 0.4006, 0.6384, 0.6536], ["O", 0.6867, 0.9504, 0.3726], ["O", 0.9656, 0.5017, 0.4945], ["B", 0.5355, 0.2671, 0.8427], ["O", 0.0637, 0.7125, 0.5942], ["O", 0.8119, 0.9247, 0.7025], ["H", 0.193, 0.1063, 0.2517], ["H", 0.5978, 0.0759, 0.2321], ["H", 0.2739, 0.3214, 0.2078], ["H", 0.6768, 0.4646, 0.2507], ["H", 0.1212, 0.6485, 0.8754], ["H", 0.6513, 0.0077, 0.8881], ["H", 0.5747, 0.5791, 0.8878], ["H", 0.4475, 0.4593, 0.8684]]}, "structure_after_r2scan": {"lattice_angstrom": [[11.46, 0.0, 0.0], [-5.73, 9.924, 0.0], [0.0, 0.0, 28.288]], "sites_fractional": [["Mo", 0.1882, 0.6756, 0.0642], ["Se", 0.8557, 0.3436, 0.0057], ["Se", 0.8548, 0.3418, 0.1234], ["Mo", 0.3555, 0.0097, 0.0638], ["Se", 0.0209, 0.6755, 0.0063], ["Se", 0.0226, 0.6761, 0.1237], ["Mo", 0.1881, 0.1757, 0.0647], ["Se", 0.8551, 0.8418, 0.0062], ["Se", 0.8549, 0.8429, 0.1234], ["Mo", 0.355, 0.5092, 0.0647], ["Se", 0.0226, 0.1765, 0.0055], ["Se", 0.0213, 0.1753, 0.1234], ["Mo", 0.5222, 0.8425, 0.0638], ["Se", 0.1885, 0.5088, 0.0058], ["Se", 0.188, 0.5094, 0.1233], ["Mo", 0.5227, 0.3425, 0.0644], ["Se", 0.1872, 0.0093, 0.0061], ["Se", 0.1894, 0.009, 0.123], ["Mo", 0.688, 0.6752, 0.0647], ["Se", 0.3553, 0.3424, 0.0059], ["Se", 0.3561, 0.3423, 0.123], ["Mo", 0.8558, 0.0097, 0.0641], ["Se", 0.5211, 0.6741, 0.0057], ["Se", 0.5219, 0.6769, 0.1232], ["Mo", 0.6885, 0.1762, 0.0642], ["Se", 0.3547, 0.8421, 0.005], ["Se", 0.3556, 0.843, 0.122], ["Mo", 0.8552, 0.5093, 0.065], ["Se", 0.5222, 0.1766, 0.0051], ["Se", 0.5217, 0.1753, 0.1231], ["Mo", 0.0218, 0.8422, 0.0649], ["Se", 0.6893, 0.5094, 0.0057], ["Se", 0.6883, 0.509, 0.1236], ["Mo", 0.0217, 0.3422, 0.0645], ["Se", 0.689, 0.0103, 0.0054], ["Se", 0.6893, 0.0092, 0.1225], ["B", 0.8517, 0.8572, 0.4972], ["B", 0.6913, 0.6842, 0.5987], ["O", 0.328, 0.9465, 0.2316], ["B", 0.2632, 0.0863, 0.3363], ["O", 0.5234, 0.9763, 0.3251], ["O", 0.4647, 0.0686, 0.5599], ["O", 0.3766, 0.563, 0.2368], ["B", 0.4197, 0.9043, 0.232], ["O", 0.4675, 0.1673, 0.8711], ["O", 0.8527, 0.9539, 0.7811], ["O", 0.0963, 0.4734, 0.5343], ["B", 0.0989, 0.1949, 0.6714], ["O", 0.6559, 0.1242, 0.5166], ["O", 0.3335, 0.2858, 0.5599], ["O", 0.5267, 0.2864, 0.5907], ["O", 0.9512, 0.1715, 0.5584], ["B", 0.5695, 0.5168, 0.4225], ["B", 0.4508, 0.3904, 0.3444], ["B", 0.0174, 0.5271, 0.7418], ["O", 0.8013, 0.2732, 0.7977], ["B", 0.0768, 0.5247, 0.4936], ["O", 0.2255, 0.3768, 0.5115], ["B", 0.3917, 0.7158, 0.3915], ["B", 0.2998, 0.0002, 0.7738], ["O", 0.2119, 0.0097, 0.4829], ["O", 0.4306, 0.1426, 0.4506], ["O", 0.1213, 0.6512, 0.7537], ["O", 0.9752, 0.8695, 0.4882], ["O", 0.5437, 0.4664, 0.887], ["B", 0.2152, 0.7677, 0.7324], ["O", 0.7138, 0.6546, 0.2663], ["B", 0.7186, 0.1244, 0.615], ["B", 0.9718, 0.3333, 0.3753], ["B", 0.2108, 0.4636, 0.5402], ["B", 0.2491, 0.4575, 0.2452], ["O", 0.5829, 0.1917, 0.2959], ["B", 0.9996, 0.0523, 0.8602], ["O", 0.5526, 0.9873, 0.2235], ["B", 0.2986, 0.6326, 0.6029], ["O", 0.9265, 0.4372, 0.8546], ["B", 0.7608, 0.0902, 0.3969], ["O", 0.4498, 0.9138, 0.5014], ["O", 0.4188, 0.3512, 0.738], ["O", 0.8871, 0.9889, 0.8878], ["B", 0.5926, 0.3175, 0.2943], ["O", 0.0955, 0.6211, 0.8971], ["B", 0.5535, 0.6937, 0.725], ["O", 0.5621, 0.7929, 0.4869], ["O", 0.0126, 0.4144, 0.759], ["O", 0.1786, 0.5802, 0.4609], ["O", 0.5173, 0.2927, 0.7985], ["B", 0.5225, 0.03, 0.5255], ["O", 0.1586, 0.4751, 0.2715], ["O", 0.3271, 0.121, 0.7548], ["O", 0.3223, 0.3702, 0.3442], ["B", 0.5688, 0.9069, 0.3513], ["B", 0.9697, 0.5559, 0.8784], ["B", 0.2041, 0.2644, 0.3282], ["B", 0.934, 0.5559, 0.6678], ["O", 0.5406, 0.4328, 0.5268], ["B", 0.8846, 0.9818, 0.6711], ["O", 0.8239, 0.298, 0.4705], ["B", 0.3547, 0.0493, 0.8619], ["B", 0.0967, 0.6535, 0.6063], ["O", 0.6387, 0.1801, 0.6186], ["O", 0.5987, 0.5621, 0.6161], ["O", 0.3295, 0.9846, 0.819], ["B", 0.7258, 0.9133, 0.6061], ["B", 0.8373, 0.4127, 0.4904], ["O", 0.6454, 0.7648, 0.7604], ["O", 0.8529, 0.5952, 0.6458], ["B", 0.4184, 0.2527, 0.7654], ["O", 0.1818, 0.0307, 0.2362], ["B", 0.9585, 0.2021, 0.6057], ["O", 0.4417, 0.7077, 0.7233], ["B", 0.469, 0.3358, 0.5608], ["O", 0.7334, 0.4157, 0.5127], ["O", 0.5401, 0.6134, 0.438], ["B", 0.1324, 0.9499, 0.891], ["B", 0.9604, 0.0725, 0.5356], ["O", 0.541, 0.4698, 0.3774], ["O", 0.2159, 0.3323, 0.2298], ["B", 0.0905, 0.9858, 0.4995], ["O", 0.1833, 0.1369, 0.3222], ["B", 0.4261, 0.1279, 0.4027], ["B", 0.5427, 0.1025, 0.332], ["O", 0.2359, 0.8898, 0.7457], ["B", 0.6374, 0.4416, 0.4966], ["O", 0.3099, 0.1098, 0.3817], ["B", 0.1744, 0.5232, 0.4181], ["O", 0.4076, 0.4186, 0.6602], ["O", 0.2631, 0.9835, 0.8973], ["O", 0.1111, 0.0403, 0.8655], ["B", 0.3655, 0.7092, 0.6863], ["O", 0.9108, 0.1773, 0.7571], ["O", 0.0448, 0.5671, 0.6445], ["B", 0.895, 0.666, 0.604], ["O", 0.3705, 0.7673, 0.2367], ["O", 0.5751, 0.7661, 0.2514], ["B", 0.6129, 0.7179, 0.4688], ["B", 0.7615, 0.8758, 0.7476], ["O", 0.8643, 0.2055, 0.3794], ["B", 0.5268, 0.5355, 0.657], ["O", 0.7966, 0.748, 0.888], ["B", 0.4753, 0.8347, 0.4718], ["O", 0.8573, 0.9697, 0.6235], ["B", 0.8033, 0.3504, 0.8352], ["O", 0.7002, 0.416, 0.2729], ["O", 0.7409, 0.7462, 0.4802], ["O", 0.4101, 0.7976, 0.4297], ["B", 0.6449, 0.7063, 0.2586], ["O", 0.208, 0.2659, 0.6993], ["O", 0.2782, 0.5904, 0.3866], ["O", 0.8163, 0.7103, 0.5833], ["O", 0.284, 0.7613, 0.6938], ["O", 0.6876, 0.3323, 0.8539], ["O", 0.304, 0.5404, 0.5734], ["O", 0.0048, 0.1392, 0.8256], ["O", 0.0304, 0.8314, 0.9071], ["B", 0.7835, 0.8599, 0.8942], ["O", 0.8523, 0.2058, 0.6262], ["O", 0.6552, 0.7814, 0.5945], ["B", 0.2857, 0.3014, 0.5169], ["O", 0.2903, 0.0096, 0.3068], ["B", 0.9232, 0.0911, 0.787], ["O", 0.0828, 0.0837, 0.5258], ["O", 0.0751, 0.2447, 0.631], ["O", 0.8446, 0.9603, 0.5201], ["O", 0.0974, 0.2805, 0.3192], ["O", 0.9138, 0.515, 0.7134], ["O", 0.8849, 0.6078, 0.881], ["O", 0.0101, 0.0667, 0.6874], ["O", 0.3105, 0.249, 0.4768], ["O", 0.6587, 0.8359, 0.9059], ["O", 0.5325, 0.1391, 0.378], ["B", 0.2645, 0.9953, 0.2582], ["B", 0.0835, 0.3895, 0.3067], ["B", 0.9093, 0.2908, 0.7715], ["B", 0.9067, 0.7324, 0.8922], ["B", 0.4363, 0.6989, 0.2416], ["O", 0.6347, 0.4691, 0.4498], ["B", 0.7297, 0.1657, 0.4763], ["B", 0.3438, 0.3439, 0.6992], ["O", 0.5829, 0.6229, 0.694], ["O", 0.223, 0.6915, 0.5916], ["O", 0.6652, 0.9899, 0.6037], ["O", 0.7109, 0.0743, 0.442], ["B", 0.3164, 0.1341, 0.4712], ["O", 0.9918, 0.4034, 0.333], ["O", 0.4836, 0.7689, 0.3554], ["O", 0.0649, 0.3957, 0.4104], ["O", 0.4832, 0.3258, 0.3109], ["B", 0.5422, 0.1768, 0.5893], ["O", 0.3755, 0.6622, 0.6429], ["O", 0.6955, 0.9736, 0.3703], ["O", 0.9597, 0.5261, 0.4879], ["B", 0.5553, 0.2646, 0.8405], ["O", 0.0195, 0.7013, 0.5855], ["O", 0.7791, 0.9034, 0.6999], ["H", 0.1438, 0.0688, 0.2575], ["H", 0.5795, 0.0814, 0.2259], ["H", 0.2836, 0.3313, 0.2096], ["H", 0.7047, 0.5036, 0.2708], ["H", 0.1426, 0.5726, 0.8918], ["H", 0.6553, 0.9177, 0.9096], ["H", 0.6307, 0.5476, 0.8848], ["H", 0.4812, 0.4992, 0.8883]]}, "definitions": "The barrier for holes is the channel's valence edge less the insulator's, and that for electrons is the insulator's conduction edge less the channel's. By our own rule, the glass's valence edge passes over one filled level for every 20 anions, which in oxides usually puts it 0.2 to 0.7 eV under the highest, and with nitrogen can put it further. Its conduction edge passes over up to as many empty levels that are spread over fewer than ten atoms.", "run_times": ["r²SCAN and HSE06 on the channel in our DFT code, 2 runs (3 to 12 atoms): 10 to 58 s each on 16 vCPUs (AMD EPYC).", "melt, quench and vibrations of the glass with PET-MAD, 6 runs (130 atoms): 1,594 to 1,760 s each on 4 vCPUs (Intel Xeon).", "r²SCAN relaxation of the glass in our DFT code, 6 runs (130 atoms): 505 to 1,236 s each on 16 vCPUs (AMD EPYC, Intel Xeon).", "levels of the glass in our DFT code, once with HSE06 and twice with dielectric-dependent PBE0, 6 runs (130 atoms): 222 to 370 s each on 16 vCPUs (AMD EPYC, Intel Xeon).", "melt and quench of the film with PET-MAD, 16 runs (167 atoms): 1,559 to 3,298 s each on 4 vCPUs (AMD EPYC, Intel Xeon).", "relaxation of the sheet on the film with PET-MAD and D3, 16 runs (203 atoms): 794 to 1,612 s each on 4 vCPUs (AMD EPYC).", "r²SCAN+rVV10 relaxation of the stack in our DFT code, 16 runs (203 atoms): 76 to 154 s each on 16 vCPUs (AMD EPYC, Intel Xeon)."]}